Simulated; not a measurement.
{"material": "amorphous B₃₆H₂₉Si₂₈N₇ at 1.835 g/cm³", "family": "covalent amorphous films", "design": {"base": "B", "second": "H", "second_percent": 29, "third": "N", "third_percent": 7, "fourth": "Si", "fourth_percent": 28, "packing": 82}, "nominal_atomic_percent": {"B": 36.0, "H": 29.0, "N": 7.0, "Si": 28.0}, "method": "One cell of this glass, which learned potentials quenched from the melt and DFT then relaxed. One cell's values scatter about the glass's. Springs hindered gas molecules from forming while it was hot, and where there is Si they also hinder any O from bonding to C or H. The density is an input. So fast a quench leaves far more dangling bonds than a real film has, and the composition may really crystallise or unmix. VASP then calculated the cells in r²SCAN+rVV10 at one k-point, without spin. A cell counts as relaxed if no force is over 0.15 eV/Å. A learned potential proposes how the ions follow a strain or a field, and directions in which it slides are pinned. That can leave one cell's modulus a fifth too high. The moduli are Voigt's averages, an upper bound. Neighbours are counted within 0.4 Å of the sum of their covalent radii but not across four-membered rings, and their means are over the atoms other than hydrogen. The mean bond length averages each kind of bond's median, and leaves out bonds to hydrogen. The formation energy is from the elements' crystals and molecules, whose runs had their own cutoff and k-meshes, with no correction. The electrons' responses are plain r²SCAN's. The spectrum is of independent electrons on a finer mesh, with the empty bands raised by HSE06's shift. The index is at 633 nm, from ε∞ in a finite field, with that spectrum's dispersion. A defect's absorption can pull a cell's index below √ε∞.", "check_against_measurements": {"summary": "Against measurements on deposited films, at their measured densities, this method's mean error, and its root-mean-square error in a change, were: Young's modulus 15% high and 31% (9 cases, and 4 with no value); index 31% high and 76% (10 cases, and 7 with no value); dielectric constant κ 4% low and 23% (13 cases, and 1 with no value). Over amorphous materials of all sorts, they were 1% high and 2% for 50 bond lengths, and 1% high and 13% for 53 coordination numbers. The index did no better than predicting no change. No formation energy or thermal conductivity was compared.", "properties": {"Young's modulus": {"bar": "missed, with an error in a change of 31%, against a bar of 22% and 143% for predicting no change", "least_change_taken_as_resolved": "37%"}, "dielectric constant κ": {"bar": "missed, with an error in a change of 23%, against a bar of 15% and 40% for predicting no change", "least_change_taken_as_resolved": "27%"}, "mean bond length": {"bar": "missed, with an error in a change of 2.7% among films, against a bar of 2% and 22% for predicting no change", "least_change_taken_as_resolved": "4%"}, "mean coordination number": {"bar": "missed, with an error in a change of 13% (15% among films), against a bar of 10% and 69% for predicting no change", "least_change_taken_as_resolved": "17%"}}, "failed": {"refractive index": "an error in a change of 76%, against a bar of 3.5% and 18% for predicting no change"}}, "atoms_in_the_cell": {"B": 45, "H": 37, "N": 8, "Si": 35}, "density_g_per_cm3": 1.835, "youngs_modulus_gpa": 80.104, "mean_coordination": 4.795, "mean_bond_length_angstrom": 1.947, "formation_energy_ev_per_atom": 0.011, "pressure_gpa": 0.032, "bulk_modulus_gpa": 51.706, "shear_modulus_gpa": 32.253, "electronic_dielectric_constant": 7.789, "hse06_gap_between_levels_at_gamma_ev": 1.327, "failures": [], "structure_from_the_learned_potential": {"cubic_cell_side_angstrom": 11.357, "positions_angstrom": {"B": [[5.581, 2.83, 6.25], [4.174, 4.76, 8.05], [6.92, 5.293, 5.445], [1.182, 10.826, 2.364], [5.26, 4.377, 5.3], [6.726, 10.004, 8.057], [9.541, 3.228, 2.293], [2.0, 11.186, 0.787], [10.924, 8.512, 0.159], [2.98, 9.577, 0.937], [6.256, 9.358, 9.634], [10.371, 9.107, 1.659], [4.987, 6.25, 7.596], [0.488, 7.943, 1.697], [7.137, 4.307, 8.225], [7.876, 4.479, 6.677], [2.28, 7.95, 1.144], [2.315, 10.203, 10.767], [5.733, 5.114, 8.664], [8.004, 1.364, 10.124], [7.443, 9.68, 10.904], [0.864, 9.164, 10.397], [2.515, 8.502, 10.884], [6.937, 3.579, 5.534], [1.917, 9.114, 2.37], [10.752, 10.723, 2.16], [5.943, 10.586, 10.909], [10.607, 10.328, 0.333], [0.063, 6.188, 7.676], [9.549, 4.715, 6.722], [6.777, 5.847, 7.226], [6.281, 0.839, 10.123], [5.679, 10.983, 9.085], [5.494, 6.098, 5.909], [1.049, 7.675, 11.315], [5.453, 3.394, 8.042], [8.03, 9.273, 9.203], [4.026, 5.359, 6.414], [0.767, 10.947, 10.861], [0.324, 0.255, 1.021], [7.044, 2.972, 7.14], [7.385, 0.145, 11.294], [4.187, 3.672, 6.69], [0.263, 9.385, 2.816], [0.638, 6.342, 4.634]], "H": [[0.077, 1.424, 1.008], [0.197, 6.913, 2.218], [2.589, 8.913, 3.347], [7.701, 8.867, 0.378], [2.981, 5.772, 5.991], [3.283, 7.965, 10.147], [5.339, 1.735, 5.845], [3.24, 4.711, 8.774], [10.069, 7.885, 11.001], [9.31, 8.665, 1.959], [3.216, 3.007, 6.541], [9.539, 3.892, 10.733], [2.551, 4.435, 10.47], [0.463, 9.013, 9.292], [7.6, 6.182, 11.094], [0.869, 6.607, 10.818], [5.19, 2.568, 8.841], [3.41, 1.746, 4.563], [3.033, 10.72, 9.967], [5.675, 8.321, 9.659], [1.629, 0.146, 3.236], [5.784, 5.352, 9.972], [7.514, 5.821, 4.557], [4.682, 7.325, 7.988], [0.875, 5.322, 7.583], [7.447, 6.865, 7.451], [2.716, 0.883, 0.778], [7.448, 2.992, 4.578], [2.749, 6.028, 3.138], [7.54, 1.937, 7.409], [8.676, 7.314, 9.752], [0.367, 7.26, 8.11], [10.152, 4.153, 1.828], [7.917, 4.229, 9.123], [0.775, 4.282, 0.73], [9.988, 11.337, 2.833], [5.592, 1.737, 10.493]], "N": [[9.796, 2.893, 3.675], [1.129, 2.698, 4.644], [8.753, 7.99, 9.0], [8.613, 2.545, 1.444], [0.11, 5.268, 4.18], [10.46, 3.705, 6.244], [10.057, 5.956, 7.315], [1.11, 7.535, 5.12]], "Si": [[5.919, 8.177, 2.797], [2.674, 9.385, 7.519], [2.636, 2.732, 3.775], [2.699, 8.138, 5.567], [6.012, 9.485, 6.192], [4.747, 4.111, 3.38], [4.284, 10.981, 5.553], [9.434, 1.18, 8.638], [7.496, 0.119, 3.666], [11.078, 3.725, 4.611], [4.934, 9.979, 1.369], [5.147, 0.14, 3.306], [7.501, 1.202, 1.622], [4.945, 7.77, 4.942], [9.085, 10.803, 10.467], [0.96, 1.433, 5.868], [7.561, 9.26, 4.394], [9.419, 9.116, 5.895], [0.347, 0.706, 9.267], [8.79, 1.834, 4.629], [10.088, 2.018, 6.558], [0.622, 10.414, 7.576], [5.461, 5.909, 1.93], [8.346, 3.099, 11.149], [8.6, 10.598, 7.626], [6.709, 5.03, 0.062], [0.207, 9.058, 4.767], [9.092, 7.396, 7.467], [3.127, 2.435, 1.546], [4.033, 11.287, 7.945], [2.076, 1.337, 7.935], [2.245, 4.369, 0.555], [1.845, 10.624, 5.5], [5.344, 2.175, 2.185], [3.14, 6.235, 1.709]]}}, "structure_relaxed_by_dft": {"cubic_cell_side_angstrom": 11.357, "positions_angstrom": {"B": [[5.574, 2.807, 6.144], [4.13, 4.716, 7.972], [6.869, 5.266, 5.381], [1.073, 10.989, 2.397], [5.233, 4.358, 5.218], [6.73, 9.951, 8.078], [9.549, 3.219, 2.308], [2.042, 11.057, 0.87], [10.918, 8.564, 0.207], [3.036, 9.498, 0.918], [6.223, 9.347, 9.661], [10.348, 9.192, 1.701], [4.914, 6.204, 7.543], [0.465, 8.077, 1.804], [7.106, 4.257, 8.161], [7.871, 4.439, 6.612], [2.253, 8.004, 1.309], [2.312, 10.081, 10.783], [5.714, 5.048, 8.597], [8.027, 1.36, 10.098], [7.446, 9.682, 10.907], [0.923, 9.02, 10.421], [2.515, 8.376, 10.989], [6.992, 3.533, 5.469], [1.915, 9.38, 2.347], [10.697, 10.841, 2.14], [5.935, 10.596, 10.901], [10.557, 10.367, 0.38], [0.041, 6.156, 7.67], [9.532, 4.7, 6.71], [6.732, 5.799, 7.17], [6.299, 0.852, 10.1], [5.68, 10.969, 9.102], [5.446, 6.071, 5.834], [1.014, 7.651, 0.129], [5.452, 3.339, 7.938], [8.009, 9.244, 9.226], [3.956, 5.346, 6.389], [0.747, 10.793, 10.859], [0.332, 0.277, 0.95], [7.057, 2.929, 7.042], [7.371, 0.148, 11.29], [4.193, 3.638, 6.577], [0.228, 9.54, 2.87], [0.679, 6.345, 4.556]], "H": [[0.145, 1.453, 0.806], [0.172, 7.084, 2.396], [2.611, 9.287, 3.342], [7.707, 8.867, 0.383], [2.899, 5.712, 5.961], [3.271, 7.751, 10.306], [5.349, 1.722, 5.699], [3.214, 4.616, 8.717], [10.048, 7.928, 11.072], [9.293, 8.733, 2.014], [3.225, 2.975, 6.397], [9.55, 3.933, 10.749], [2.547, 4.636, 10.558], [0.543, 8.791, 9.323], [7.567, 6.188, 10.875], [0.787, 6.55, 11.082], [5.18, 2.506, 8.727], [3.461, 1.732, 4.571], [3.01, 10.596, 9.969], [5.63, 8.311, 9.713], [1.523, 0.368, 3.234], [5.691, 5.283, 9.885], [7.462, 5.809, 4.492], [4.647, 7.279, 7.97], [0.826, 5.26, 7.631], [7.388, 6.846, 7.364], [2.783, 0.656, 0.878], [7.403, 2.987, 4.442], [2.913, 5.974, 3.299], [7.546, 1.888, 7.325], [8.88, 7.361, 9.816], [0.367, 7.251, 8.034], [10.179, 4.126, 1.836], [7.89, 4.189, 9.061], [0.749, 4.374, 0.829], [9.927, 0.13, 2.779], [5.586, 1.735, 10.506]], "N": [[9.793, 2.908, 3.7], [1.136, 2.672, 4.718], [8.758, 7.966, 9.01], [8.618, 2.55, 1.45], [0.18, 5.245, 4.116], [10.49, 3.726, 6.246], [10.028, 5.943, 7.308], [1.116, 7.557, 5.053]], "Si": [[5.931, 8.166, 2.769], [2.76, 9.395, 7.513], [2.549, 2.567, 3.777], [2.688, 8.215, 5.501], [6.033, 9.455, 6.185], [4.937, 4.081, 3.243], [4.335, 10.977, 5.591], [9.437, 1.167, 8.63], [7.464, 0.137, 3.697], [11.093, 3.728, 4.624], [4.96, 9.966, 1.36], [5.132, 0.11, 3.338], [7.534, 1.166, 1.627], [4.933, 7.766, 4.9], [9.069, 10.794, 10.468], [0.997, 1.464, 6.032], [7.579, 9.266, 4.379], [9.391, 9.096, 5.908], [0.344, 0.619, 9.282], [8.778, 1.853, 4.674], [10.115, 2.038, 6.595], [0.711, 10.384, 7.615], [5.504, 5.934, 1.845], [8.39, 3.074, 11.139], [8.55, 10.63, 7.63], [6.74, 5.023, 11.314], [0.169, 9.086, 4.806], [9.09, 7.386, 7.477], [3.264, 2.831, 1.686], [4.077, 11.323, 7.931], [2.141, 1.397, 8.082], [2.202, 4.601, 0.639], [1.834, 10.628, 5.525], [5.419, 2.11, 2.215], [3.155, 6.345, 1.866]]}}, "run_times": ["melt and quenches on learned NEPs in LAMMPS, and an anneal on PET-MAD-S 1.6, 6 runs (125 atoms): 6,058 to 9,305 s each on 4 vCPUs (AMD EPYC).", "r²SCAN+rVV10 relaxation in VASP, 6 runs (125 atoms): 591 to 1,704 s each on 16 vCPUs (AMD EPYC, Intel Xeon).", "r²SCAN response to a field in VASP, 4 runs (125 atoms): 1,453 to 2,089 s each on 16 vCPUs (AMD EPYC, Intel Xeon).", "r²SCAN response to a field in VASP (again, by damped steps, as the Born charges had missed their sum rule), 2 runs (125 atoms): 6,095 to 10,721 s each on 16 vCPUs (AMD EPYC).", "r²SCAN+rVV10 force constants in VASP, 4 runs (125 atoms): 660 to 1,302 s each on 16 vCPUs (AMD EPYC, Intel Xeon).", "r²SCAN+rVV10 elastic constants in VASP, 6 runs (125 atoms): 648 to 1,901 s each on 16 vCPUs (AMD EPYC, Intel Xeon).", "HSE06 levels in VASP, 4 runs (125 atoms): 99 to 121 s each on 16 vCPUs (AMD EPYC, Intel Xeon).", "r²SCAN optical spectrum in VASP, 4 runs (125 atoms): 362 to 688 s each on 16 vCPUs (AMD EPYC, Intel Xeon)."]}